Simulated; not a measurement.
{"formula": "BiCmI6", "space_group": "C2", "property": "relaxed structure and formation energy", "method": {"name": "r²SCAN+rVV10", "program": "dft", "known_error": "On compounds of Pa to Cm in our tests, with or without rVV10, it missed over 50 measured formation enthalpies by 0.07 to 0.08 eV per atom and 147 volumes by 2.2% on average."}, "notes": ["DFT took every step of the relaxation. No distortion of lower symmetry was looked for, except any that an order of spins or orbitals brings, so the crystal may be unstable against one.", "The values with spin–orbit coupling rest on a further run, with no atom moved and the spins started along c. All the others leave it out. With Pa to Cm we haven't tested the coupling's effect on the formation energy against measurement, and it can differ much between functionals and between programs.", "The hull is built from a list of measured and predicted phases of these elements, in the same method. Most of those were relaxed by a learned potential and then loosely by DFT, which in a few left the potential's cell as it was.", "In our tests the cohesive energies of Th to Cm missed by up to 1 eV per atom.", "Without spin–orbit coupling, which lowers free atoms of Tl, Pb, Bi and Po, the cohesive energy is too high.", "The density takes Cm's mass number as 247.", "A label such as I1 counts that element's sites, in the structure's order.", "Through its 6 I, Bi shares edges with 3 Cm. Through its 6 I, Cm shares edges with 3 Bi.", "Our list of phases has no other structure of this formula, so none was compared.", "Nearly all the compounds of Cm from which the hull is built are copies of like elements' compounds, so a missing competing phase is likelier than usual.", "Curium has no stable isotope, so this crystal is radioactive.", "Without spin–orbit coupling, the gap in r²SCAN+rVV10 of a compound of Pb, Bi or Po can be far wider than the real one, as it is in PbTe and Bi₂Te₃.", "With spin–orbit coupling a gap in r²SCAN+rVV10 is usually too narrow, so it needn't be nearer the real one than the gap without.", "r²SCAN+rVV10 can choose the wrong magnetic order, or give one to a crystal that really has none."], "caution": "Some of these results are doubtful; see the notes after them.", "values": {"formation_energy_eV_per_atom": -1.014, "energy_above_hull_meV_per_atom": 9, "cohesive_energy_eV_per_atom": 2.94, "band_gap_eV": 2.66, "gap_is_direct": false, "least_direct_gap_eV": 2.82, "density_g_per_cm3": 5.79, "volume_Å3_per_atom": 43.68, "magnetic_order": "ferromagnetic", "kind_of_order_is_decided_in_this_method": false, "net_moment_μB_per_formula_unit": 7.0, "formation_energy_with_spin_orbit_eV_per_atom": -0.957, "band_gap_with_spin_orbit_eV": 1.89, "dimensions_of_bonding": 2, "is_polar": true, "nearest_neighbours_Å": {"Bi–I": 3.08, "Cm–I": 3.08}, "neighbours": {"Bi": "6 I (4 at 3.08 and 2 at 3.09 Å) [BiI₆ octahedron]", "Cm": "6 I (2 at 3.08 and 4 at 3.09 Å) [CmI₆ octahedron]", "I1": "1 Cm at 3.09 Å and 1 Bi at 3.09 Å", "I2": "1 Bi at 3.08 Å and 1 Cm at 3.09 Å", "I3": "1 Cm at 3.08 Å and 1 Bi at 3.08 Å"}, "lowest_mixture_of_other_formulas": [{"formula": "BiI3", "space_group": "R-3", "share_of_atoms": 0.5, "formation_energy_eV_per_atom": -0.513, "structure_is_from": "the Materials Project"}, {"formula": "CmI3", "space_group": "Cmcm", "share_of_atoms": 0.5, "formation_energy_eV_per_atom": -1.534, "structure_is_by_analogy": true}], "energy_above_that_mixture_meV_per_atom": 9}, "structure": {"cell": {"a": 7.597, "b": 13.149, "c": 7.433, "beta": 109.73}, "sites": [["Bi", "2a", 0, 0, 0], ["Cm", "2a", 0, 0.3333, 0], ["I", "4c", 0.246, 0.1669, 0.2577], ["I", "4c", 0.2482, 0.3348, 0.7461], ["I", "4c", 0.2482, 0.9984, 0.7463]], "relaxed_in": "r²SCAN+rVV10", "before_relaxation": {"source": "a guess, made by putting other elements into another crystal's structure, with its cell estimated from like compounds, by learned potentials and a fit to DFT's volumes", "space_group": "C2", "cell": {"a": 7.849, "b": 13.589, "c": 7.895, "beta": 108.98}, "sites": [["Bi", "2a", 0, 0, 0], ["Cm", "2a", 0, 0.3334, 0], ["I", "4c", 0.2213, 0.1673, 0.2332], ["I", "4c", 0.2443, 0.3432, 0.7668], ["I", "4c", 0.2485, 0.9897, 0.7673]]}}, "notes_on_the_results": {"notes": ["Another state ties with parallel spins, which are shown by convention.", "The strongest bonds, judged by their lengths, form layers, and the shortest contact between those is I–I at 4.24 Å.", "The formation energy is relative to rhombohedral Bi, antiferromagnetic distorted double hcp Cm and solid I₂.", "The magnetic order is undecided, since the lowest states are too close to rank with confidence. The spins lie 7.4 Å or more apart and hardly couple, so they would be paramagnetic at all but the lowest temperatures.", "The gap depends on the order: in r²SCAN+rVV10 and on the same k-points, another state, with opposed spins and no net moment, has a gap that is 0.11 eV wider.", "The band gap runs from the top of the valence bands at Γ in the majority spin to the bottom of the conduction bands at a point near k = (0.67, 0, −0.2) in the other. The least direct gap within one spin lies at the zone-boundary point k = (0, 1, 0). Here k is in the reciprocal axes of the conventional cell."]}, "run_times": {"relaxation_and_ground_state": ["r²SCAN+rVV10 single point, 10 runs (spin-polarised): from 40 s (8 atoms, 24 k-points, light settings) to 2.1 min (8 atoms, 3×3×3 k-mesh) on 4 vCPUs, summing to 9.4 min.", "r²SCAN+rVV10 single point, 2 runs (16 atoms, 12 k-points, spin-polarised, light settings): 18 to 24 s each on 16 vCPUs (AMD EPYC).", "r²SCAN+rVV10 relaxation, 5 runs (spin-polarised): from 43 s (8 atoms, 3×3×3 k-mesh, 2 steps) to 4.7 min (16 atoms, 90 k-points, 2 steps) on 16 vCPUs (AMD EPYC), summing to 12 min.", "r²SCAN+rVV10 single point with band energies, 2 runs (8 atoms, 180 k-points, spin-polarised): 93 s (bands at 78 k-points) and 1.7 min (bands at 45 k-points) on 16 vCPUs (AMD EPYC).", "r²SCAN+rVV10 single point with band energies (8 atoms, 3×3×3 k-mesh, bands at 14 k-points, spin-polarised): 86 s on 4 vCPUs (AMD EPYC).", "r²SCAN+rVV10+SOC single point with band energies, 2 runs (8 atoms, 3×3×3 k-mesh): 2.6 min (bands at 14 k-points) and 14 min (with a search for the band edges over many further k-points) on 16 vCPUs.", "Together these used 9.3 vCPU-hours."]}}